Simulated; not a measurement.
{"formula": "ScCoP", "space_group": "Pnma", "property": "magnetic moments under pressure", "method": {"name": "r²SCAN, from cells of slightly less and more volume with the shape and atoms relaxed, at 0 K", "program": "dft", "known_error": "In our tests of r²SCAN on three strongly magnetic metals, the net moment's fall with pressure was within 12% of the measured one in two of them, but three times too small in YFe₂, and in 29 crystals whose d ln m/d ln V was 1 or more, another meta-GGA found no magnetic order in half, and typically differed by a factor of two in the rest."}, "notes": ["The remaining notes are on the crystal's structure and ground state.", "r²SCAN can give a metal moments that are too large, or that the real one lacks, and can choose the wrong order."], "caution": "The crystal's structure or ground state is in some doubt; see the notes after the results.", "structure": {"cell": {"a": 6.262, "b": 3.785, "c": 6.927}, "sites": [["Sc", "4c", 0.0107, 0.25, 0.1886], ["Co", "4c", 0.15, 0.25, 0.5618], ["P", "4c", 0.2817, 0.25, 0.8862]], "relaxed_in": "r²SCAN", "starting_structure": "a calculated one from the Materials Project"}, "values": {"log_moment_slope_with_log_volume": 2.77, "hydrostatic_bulk_modulus_GPa": 154}, "ground_state": {"method": "r²SCAN", "program": "dft", "energy_above_hull_meV_per_atom": 0, "magnetic_order": "ferromagnetic"}, "notes_on_the_results": {"notes": ["With 2% less and more volume (steps of 0.02 in ln V), and the shape and atoms relaxed, in the same magnetic order, the pressure changes by +3.22 and −2.95 GPa, which is a bulk modulus of 154 GPa. Each 1% of volume changes a by 0.36%, b by 0.33% and c by 0.32%.", "The integral of the spin density's size, which is 0.45 μB per atom, changes by −5.58% when squeezed and by +5.48% when stretched, so d ln m/d ln V is 2.77. The net moment changes by −0.032 and +0.029 μB per formula unit.", "The remaining notes are on the crystal's structure and ground state.", "Learned potentials relaxed some other structures of this formula and put them higher, and DFT didn't calculate them, so one may still be lower."]}, "run_times": {"this_property": ["r²SCAN relaxation in a fixed cell, 6 runs (12 atoms, 540 k-points, spin-polarised): from 25 s (2 steps) to 58 s (4 steps) on 16 vCPUs, summing to 3.7 min."]}}